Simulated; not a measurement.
{"material": "amorphous Si₅₁Sr₃₄Al₁₅ oxide", "family": "silicate glasses and oxynitrides", "design": {"base": "Si", "second": "Sr", "second_percent": 34, "third": "Al", "third_percent": 15, "fourth": null, "fourth_percent": 0, "nitrogen": 0}, "nominal_atomic_percent": {"Al": 5.8, "O": 61.32, "Si": 19.73, "Sr": 13.15}, "method": "One cell of this glass, which learned potentials quenched from the melt and DFT then relaxed. One cell's values scatter about the glass's. Springs kept the hot anions from pairing. So fast a quench leaves more disorder than a real glass has, and the composition may really crystallise or unmix. VASP then calculated the cells in r²SCAN+rVV10 at one k-point, without spin. A cell counts as relaxed if no force is over 0.15 eV/Å. A learned potential proposes how the ions follow a strain or a field, and directions in which it slides are pinned. That can leave one cell's modulus a fifth too high. The moduli are Voigt's averages, an upper bound. Neighbours are counted within 1.32 times the cation's usual distance to its three nearest anions, and their means are over the cations. The mean bond length averages each kind of bond's median. The formation energy is from the elements' crystals and molecules, whose runs had their own cutoff and k-meshes, with no correction. The electrons' responses are plain r²SCAN's. The spectrum is of independent electrons on a finer mesh, with the empty bands raised by HSE06's shift. Tauc's line is fitted where α is 30,000 to 200,000 per cm, and no gap is given where it ends well below the cells' lowest transitions. The index is at 633 nm, from ε∞ in a finite field, with that spectrum's dispersion.", "check_against_measurements": {"summary": "Against measurements on dense films and bulk glasses of oxides and oxynitrides, this method's mean error, and its root-mean-square error in a change, were: density 1% low and 5% (45 cases); Young's modulus 18% low and 21% (29 cases); index 1% high and 3% (34 cases); dielectric constant κ 3% low and 37% (76 cases); Tauc gap 13% low and 23% (31 cases, and 1 with no value). Over amorphous materials of all sorts, they were 1% high and 2% for 50 bond lengths, and 1% high and 13% for 53 coordination numbers. No formation energy or thermal conductivity was compared.", "properties": {"density": {"bar": "met", "least_change_taken_as_resolved": "12%"}, "Young's modulus": {"bar": "missed, with an error in a change of 21% (23% among films), against a bar of 11% and 64% for predicting no change", "least_change_taken_as_resolved": "26%"}, "refractive index": {"bar": "missed, with an error in a change of 4.1% among films, against a bar of 3.5% and 19% for predicting no change", "least_change_taken_as_resolved": "7%"}, "dielectric constant κ": {"bar": "missed, with an error in a change of 37% (45% among films), against a bar of 15% and 90% for predicting no change", "least_change_taken_as_resolved": "57%"}, "Tauc gap": {"bar": "missed, with an error in a change of 23%, against a bar of 9% and 39% for predicting no change", "least_change_taken_as_resolved": "26%"}, "mean bond length": {"bar": "missed, with an error in a change of 2.7% among films, against a bar of 2% and 22% for predicting no change", "least_change_taken_as_resolved": "4%"}, "mean coordination number": {"bar": "missed, with an error in a change of 13% (15% among films), against a bar of 10% and 69% for predicting no change", "least_change_taken_as_resolved": "17%"}}}, "atoms_in_the_cell": {"Al": 6, "O": 63, "Si": 20, "Sr": 14}, "density_g_per_cm3": 3.32, "youngs_modulus_gpa": 62.32, "mean_coordination": 5.1, "mean_bond_length_angstrom": 2.132, "formation_energy_ev_per_atom": -3.195, "static_dielectric_constant": 8.145, "refractive_index": 1.611, "tauc_gap_ev": 6.209, "bulk_modulus_gpa": 47.43, "shear_modulus_gpa": 24.324, "electronic_dielectric_constant": 2.556, "hse06_gap_between_levels_at_gamma_ev": 5.572, "failures": [], "structure_from_the_learned_potential": {"cubic_cell_side_angstrom": 11.464, "positions_angstrom": {"Al": [[10.229, 3.867, 7.307], [6.146, 0.345, 7.962], [8.752, 6.71, 8.276], [3.772, 5.872, 7.342], [0.738, 9.762, 9.457], [10.51, 5.331, 9.981]], "O": [[3.726, 4.048, 8.29], [9.427, 0.448, 5.835], [7.355, 1.481, 7.436], [4.267, 2.296, 1.627], [5.553, 5.91, 7.633], [8.771, 6.412, 4.471], [11.433, 9.661, 7.865], [2.296, 9.092, 9.534], [11.293, 0.38, 1.019], [4.282, 2.255, 10.326], [3.071, 4.369, 10.949], [5.763, 4.045, 2.932], [6.716, 2.839, 0.715], [2.494, 6.99, 11.058], [8.031, 7.106, 6.751], [9.988, 5.426, 8.263], [4.793, 0.087, 0.377], [9.232, 1.284, 10.378], [6.818, 10.843, 9.206], [3.62, 8.94, 1.869], [0.704, 11.435, 9.963], [0.457, 1.396, 5.222], [5.447, 4.727, 10.121], [1.419, 5.304, 1.164], [8.48, 7.517, 2.079], [1.059, 10.167, 2.584], [4.198, 7.681, 6.552], [2.361, 7.005, 3.257], [0.046, 10.288, 5.354], [3.444, 5.231, 5.746], [10.465, 2.68, 8.56], [10.515, 7.862, 6.007], [2.769, 6.626, 8.536], [8.838, 4.948, 2.287], [9.149, 8.295, 8.901], [8.521, 8.924, 11.358], [9.685, 3.969, 10.769], [10.907, 6.494, 2.912], [4.675, 8.04, 9.857], [7.447, 6.217, 9.371], [10.462, 3.062, 3.808], [10.331, 0.132, 3.429], [6.249, 3.417, 5.859], [0.171, 2.356, 10.965], [4.955, 6.962, 3.136], [7.094, 3.838, 8.4], [4.505, 0.931, 7.57], [1.594, 3.579, 4.037], [2.324, 1.088, 0.388], [9.822, 6.67, 10.859], [8.759, 3.525, 6.436], [8.311, 9.026, 4.933], [5.884, 10.669, 6.486], [0.044, 3.922, 6.121], [3.577, 9.04, 4.409], [11.121, 8.944, 10.6], [1.578, 8.286, 6.114], [6.642, 1.503, 2.941], [3.261, 10.185, 6.712], [0.727, 5.21, 10.051], [7.414, 10.049, 1.903], [4.05, 0.606, 4.955], [10.116, 9.553, 1.849]], "Si": [[3.683, 7.935, 3.137], [1.893, 5.461, 11.113], [4.358, 11.327, 6.322], [10.192, 2.521, 10.15], [11.117, 10.791, 2.249], [3.105, 7.713, 9.673], [0.142, 9.064, 6.383], [8.6, 9.05, 1.544], [6.324, 5.185, 8.822], [0.802, 0.875, 11.271], [3.167, 8.748, 5.968], [4.085, 3.805, 9.829], [9.689, 8.24, 10.426], [5.879, 2.656, 2.091], [10.768, 0.237, 5.016], [8.916, 7.71, 5.504], [9.323, 6.356, 2.908], [3.941, 1.427, 0.231], [7.308, 3.039, 7.001], [0.276, 2.978, 4.764]], "Sr": [[5.367, 9.217, 0.34], [1.039, 6.028, 5.011], [6.125, 8.568, 8.001], [8.116, 3.301, 4.015], [3.369, 4.774, 2.655], [7.317, 0.551, 0.12], [3.185, 11.176, 2.859], [0.943, 7.907, 1.496], [7.442, 11.091, 4.363], [7.493, 5.045, 0.318], [3.699, 2.865, 6.091], [11.073, 3.917, 1.696], [9.351, 0.048, 8.245], [5.856, 5.873, 5.039]]}}, "structure_relaxed_by_dft": {"cubic_cell_side_angstrom": 11.395, "positions_angstrom": {"Al": [[10.168, 3.876, 7.253], [6.057, 0.334, 8.013], [8.693, 6.728, 8.212], [3.741, 5.839, 7.268], [0.781, 9.701, 9.406], [10.401, 5.308, 9.919]], "O": [[3.694, 4.028, 8.213], [9.288, 0.421, 5.801], [7.293, 1.449, 7.497], [4.241, 2.353, 1.611], [5.518, 5.864, 7.564], [8.701, 6.333, 4.443], [0.029, 9.558, 7.819], [2.341, 9.037, 9.563], [11.219, 0.401, 1.001], [4.311, 2.228, 10.236], [3.006, 4.262, 10.879], [5.764, 4.057, 2.937], [6.684, 2.877, 0.692], [2.487, 6.882, 11.018], [7.948, 7.115, 6.694], [9.9, 5.427, 8.198], [4.766, 0.117, 0.44], [9.184, 1.243, 10.303], [6.676, 10.743, 9.277], [3.647, 8.898, 1.788], [0.725, 11.378, 9.876], [0.414, 1.365, 5.277], [5.375, 4.744, 10.074], [1.373, 5.208, 1.197], [8.415, 7.454, 2.049], [1.092, 10.135, 2.561], [4.186, 7.632, 6.492], [2.393, 6.972, 3.199], [11.38, 10.191, 5.301], [3.424, 5.211, 5.659], [10.404, 2.674, 8.482], [10.449, 7.766, 5.986], [2.726, 6.595, 8.459], [8.826, 4.894, 2.251], [9.076, 8.322, 8.841], [8.463, 8.925, 11.306], [9.577, 3.943, 10.691], [10.855, 6.512, 2.921], [4.68, 7.878, 9.82], [7.39, 6.233, 9.313], [10.427, 3.054, 3.803], [10.28, 0.18, 3.399], [6.186, 3.346, 5.859], [0.162, 2.366, 10.873], [4.997, 6.926, 3.063], [7.055, 3.82, 8.397], [4.437, 0.925, 7.548], [1.657, 3.458, 4.051], [2.313, 1.123, 0.38], [9.728, 6.66, 10.783], [8.696, 3.491, 6.409], [8.321, 8.976, 4.806], [5.849, 10.577, 6.529], [0.072, 3.926, 6.091], [3.62, 8.995, 4.336], [11.07, 8.914, 10.548], [1.578, 8.214, 6.001], [6.603, 1.5, 2.892], [3.21, 10.126, 6.638], [0.683, 5.176, 10.003], [7.346, 10.002, 1.936], [4.127, 0.583, 4.897], [10.064, 9.498, 1.868]], "Si": [[3.721, 7.894, 3.055], [1.847, 5.37, 11.075], [4.338, 11.252, 6.297], [10.108, 2.508, 10.059], [11.067, 10.746, 2.241], [3.097, 7.618, 9.644], [0.148, 8.975, 6.328], [8.539, 9.01, 1.572], [6.28, 5.175, 8.781], [0.799, 0.891, 11.182], [3.162, 8.691, 5.881], [4.052, 3.777, 9.752], [9.623, 8.236, 10.369], [5.857, 2.685, 2.071], [10.649, 0.224, 5.002], [8.862, 7.658, 5.439], [9.278, 6.309, 2.882], [3.927, 1.457, 0.23], [7.254, 2.995, 7.005], [0.3, 2.935, 4.77]], "Sr": [[5.393, 9.215, 0.241], [1.022, 5.989, 4.914], [6.066, 8.489, 7.971], [8.084, 3.271, 4.01], [3.352, 4.731, 2.663], [7.293, 0.586, 0.173], [3.249, 11.111, 2.793], [0.953, 7.877, 1.477], [7.265, 11.001, 4.35], [7.409, 5.105, 0.35], [3.645, 2.845, 6.018], [10.974, 3.779, 1.649], [9.258, 11.356, 8.213], [5.856, 5.84, 4.992]]}}, "run_times": ["melt and quench on the learned potential PET-MAD-S 1.6 (with VASP's single points, to correct its pressure), 6 runs (101 to 103 atoms): 5,427 to 7,263 s each on 4 vCPUs (AMD EPYC).", "r²SCAN+rVV10 relaxation in VASP, 6 runs (101 to 103 atoms): 361 to 793 s each on 16 vCPUs (AMD EPYC).", "r²SCAN response to a field in VASP, 4 runs (101 to 103 atoms): 675 to 1,826 s each on 16 vCPUs (AMD EPYC, Intel Xeon).", "r²SCAN+rVV10 force constants in VASP, 4 runs (101 to 103 atoms): 466 to 748 s each on 16 vCPUs (AMD EPYC, Intel Xeon).", "r²SCAN+rVV10 elastic constants in VASP, 5 runs (101 to 103 atoms): 977 to 1,746 s each on 16 vCPUs (AMD EPYC).", "HSE06 levels in VASP, 4 runs (101 to 103 atoms): 162 to 262 s each on 16 vCPUs (AMD EPYC, Intel Xeon).", "r²SCAN optical spectrum in VASP, 4 runs (101 to 103 atoms): 490 to 903 s each on 16 vCPUs (AMD EPYC, Intel Xeon).", "r²SCAN response to a field in VASP (again, by damped steps, as the Born charges had missed their sum rule) (103 atoms): 2,113 s on 16 vCPUs (Intel Xeon).", "r²SCAN+rVV10 elastic constants in VASP, with no result: 1,104 s on 16 vCPUs (AMD EPYC)."]}